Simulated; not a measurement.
{"formula": "DyAs", "space_group": "Fm-3m", "property": "relaxed structure and ground state", "method": {"name": "MS2", "program": "VASP 6.6.1", "in_general": "The crystal is relaxed with density functional theory in VASP, a plane-wave PAW code, using MS2, a meta-GGA functional, with spin. DFT starts from a learned potential's guess (PET-MAD or PET-OMat) where that lies near the starting structure, and from the starting structure too where the guess goes far. A few collinear magnetic orders are tried wherever a moment survives, and the relaxation keeps the starting symmetry unless such an order lowers it. All this is at 0 K, for perfectly ordered crystals, without zero-point energy, spin–orbit coupling, a Hubbard U or long-range dispersion forces. VASP gives the energies, forces and stresses, and our own optimiser moves the atoms and the cell, with the stress corrected for the finite cutoff. In our tests, runs on one structure settled in states up to 0.17 eV per atom apart, and volumes were up to 8% too small.", "caveats": ["Holding 4f in the core can leave false steps in formation energy against La and Lu, which keep it in the valence. We haven't measured them in MS2. A frozen 4f shell overstates the lanthanides' contraction. In our r²SCAN tests against measured cells, insulators' volumes were typically 2% too large with Pr or Nd and 1 to 2% too small with Dy to Tm, against 0.5% too large with Y, La or Lu.", "Our PAW files hold the 4f electrons of Dy in the core, as those of a trivalent ion, so its 4f moments and levels are left out unless a method treats that shell by name."]}, "notes": ["Dy is calculated as trivalent, with its 4f electrons held in the core, so their moment and levels are left out.", "Holding 4f in the core can leave false steps in formation energy against La and Lu, which keep it in the valence. We haven't measured them in MS2. A frozen 4f shell overstates the lanthanides' contraction. In our r²SCAN tests against measured cells, insulators' volumes were typically 2% too large with Pr or Nd and 1 to 2% too small with Dy to Tm, against 0.5% too large with Y, La or Lu."], "values": {"volume_Å3_per_atom": 23.84, "density_g_per_cm3": 8.27, "formation_energy_eV_per_atom": -1.603, "band_gap_eV": 0.0, "magnetic_order_without_4f_moments": "none"}, "structure": {"cell": {"a": 5.756}, "sites": [["Dy", "4a", 0, 0, 0], ["As", "4b", 0.5, 0.5, 0.5]], "relaxed_in": "MS2", "starting_structure": "a measured one from the Crystallography Open Database", "before_relaxation": {"space_group": "Fm-3m", "cell": {"a": 5.78}, "sites": [["Dy", "4a", 0, 0, 0], ["As", "4b", 0.5, 0.5, 0.5]]}}, "measured": ["Measured at an unlisted temperature: a = 5.780 Å (Wyckoff, Crystal Structures, volume 1, 1963; COD 9008623). The relaxed volume is 1.2% smaller."], "notes_on_the_results": {"notes": ["Relaxed DyAs: space group Fm-3m, 2 atoms in the primitive cell, 23.84 Å³ per atom, 8.27 g/cm³", "Neighbours: Dy has 6 As at 2.88 Å [DyAs₆ octahedron]. As has 6 Dy at 2.88 Å.", "Formation energy: −1.603 eV per atom, from hcp Dy (space group P6_3/mmc) and grey As (space group R-3m).", "Magnetism: no moments. No lower state came from starting with parallel spins. Dy's 4f moment is left out, since its 4f electrons are held in the core.", "Band gap (MS2): none, so it is a metal. Its electrons could fill whole bands, but these overlap the next by at least 1.04 eV. The density of states at the Fermi level, averaged over about 0.1 eV, is 0.10 per eV per atom."]}, "run_times": {"this_calculation": ["VASP, MS2 single point, 3 runs (2 atoms, light settings): from 19 s (5×5×5 k-mesh, spin-polarised) to 29 s (1,024 k-points, spin-polarised) on 4 vCPUs, summing to 67 s.", "The learned potential PET-OMat, finite-difference Hessian to precondition DFT's relaxation, 2 runs (2 atoms): 11 s each on 4 vCPUs (Intel Xeon).", "VASP, MS2 relaxation, 2 runs (2 atoms): 40 s (1,024 k-points, 2 steps) and 81 s (13×13×13 k-mesh, 3 steps) on 4 vCPUs (Intel Xeon).", "VASP, MS2 single point with band energies (2 atoms, 1,024 k-points, bands at 96 k-points): 75 s on 4 vCPUs (AMD EPYC).", "Together these used 19 vCPU-minutes."]}}